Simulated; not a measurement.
{"formula": "PrAsO4", "space_group": "I4_1/a", "property": "Seebeck coefficient against doping and temperature", "of": {"carriers": "electrons"}, "method": {"name": "Boltzmann equation at a constant relaxation time, on r²SCAN's bands with spin–orbit coupling", "program": "VASP 6.6.1 and BoltzTraP2 26.3.1", "known_error": "In our only tests with gaps over 1 eV in r²SCAN, on three oxides and TiCoSb, whose gaps reach 2.2 eV, it fell short of all 14 measured coefficients, typically by a third."}, "notes": ["The bands are VASP's, with its own PAW files, since our DFT code can't give spin–orbit coupling with the PAW files that we made to hold 4f in the core. So their gap without the coupling can differ from the ground state's.", "BoltzTraP2 interpolated the bands from 210 k-points that symmetry leaves distinct, and misses further points near the edges by about 1 meV.", "Each mass is that of one parabolic band with as many electrons and the same conductivity or Seebeck coefficient.", "The values without an axis are for grains of all orientations side by side.", "While one sign of carrier conducts, the coefficient depends on how the relaxation time changes with energy, and not on its length. The second set of values has scattering in proportion to the density of states, which in doped crystals missed measurements by more, nearly always falling short, and sometimes had the wrong sign.", "Doping only moves the Fermi level in the static crystal's bands, which is crude at 10²¹ per cm³. Phonon drag and polarons are left out, and whether the crystal can be so doped or so heated isn't calculated.", "The remaining notes are on the crystal's structure and ground state.", "Pr is calculated as trivalent, with its 4f electrons held in the core, so their moment and levels are left out. Its PAW file is pslibrary's, regenerated with an added f projector that was set by agreement with VASP.", "Pr's filled 4f level can really lie above the anions' bands, and narrow the gap greatly.", "The gap in r²SCAN is usually too narrow, unless a real 4f level lies inside it."], "caution": "Some of these results are doubtful; see the notes after them.", "structure": {"origin_choice": 2, "cell": {"a": 5.15, "c": 11.743}, "sites": [["Pr", "4a", 0, 0.25, 0.125], ["As", "4b", 0, 0.25, 0.625], ["O", "16f", 0.1324, 0.0049, 0.702]], "relaxed_in": "r²SCAN", "starting_structure": "a calculated one from the Materials Project"}, "values": {"net_doping_per_cm3": [1e+18, 1e+19, 1e+20, 1e+21], "seebeck_coefficient_microvolt_per_K": {"300 K": [-551, -366, -226, -99], "600 K": [-722, -524, -332, -156], "900 K": [-772, -574, -377, -185]}, "seebeck_coefficient_with_scattering_by_density_of_states_microvolt_per_K": {"300 K": [-379, -189, -35, -52], "600 K": [-548, -351, -168, -81], "900 K": [-646, -448, -258, -120]}, "seebeck_coefficient_by_axis_microvolt_per_K": {"a": {"300 K": [-568, -383, -238, -101], "600 K": [-729, -531, -338, -158], "900 K": [-776, -578, -380, -187]}, "c": {"300 K": [-498, -313, -180, -86], "600 K": [-685, -488, -300, -142], "900 K": [-753, -554, -359, -176]}}, "conductivity_over_relaxation_time_1e18_per_ohm_m_s": {"300 K": [0.039, 0.37, 3.2, 25], "600 K": [0.027, 0.27, 2.6, 23], "900 K": [0.023, 0.23, 2.3, 21]}, "conductivity_over_relaxation_time_by_axis_1e18_per_ohm_m_s": {"a": {"300 K": [0.043, 0.42, 3.8, 32], "600 K": [0.033, 0.33, 3.2, 30], "900 K": [0.029, 0.29, 2.9, 27]}, "c": {"300 K": [0.03, 0.28, 1.9, 11], "600 K": [0.014, 0.14, 1.3, 9.9], "900 K": [0.01, 0.1, 1.0, 8.9]}}, "fermi_level_above_the_conduction_band_bottom_eV": {"300 K": [-0.08, -0.01, 0.06, 0.15], "600 K": [-0.26, -0.14, -0.02, 0.13], "900 K": [-0.47, -0.29, -0.11, 0.1]}, "conductivity_mass_in_electron_masses": {"300 K": [0.73, 0.75, 0.89, 1.1], "600 K": [1.1, 1.1, 1.1, 1.2], "900 K": [1.2, 1.2, 1.2, 1.3]}, "seebeck_mass_in_electron_masses": {"300 K": [1.6, 1.7, 2.6, 3.6], "600 K": [2.9, 2.9, 3.0, 3.2], "900 K": [2.9, 2.9, 2.9, 2.8]}, "highest_power_factor_over_relaxation_time_1e10_W_per_m_K2_s": {"300 K": 26, "600 K": 56, "900 K": 73}, "doping_at_that_power_factor_per_cm3": {"300 K": 6e+20, "600 K": 9e+20, "900 K": 1e+21}, "seebeck_coefficient_at_that_power_factor_microvolt_per_K": {"300 K": -130, "600 K": -161, "900 K": -185}, "gap_of_these_bands_eV": 4.94}, "ground_state": {"method": "r²SCAN", "program": "our DFT code", "energy_above_hull_meV_per_atom": 0, "magnetic_order_without_4f_moments": "none"}, "notes_on_the_results": {"notes": ["The bands have a gap of 4.94 eV, against a gap of 4.95 eV without spin–orbit coupling. The 4f electrons of Pr are held in the core. That leaves out their moments, which would scatter the carriers, and their levels, which may lie in the gap and trap them.", "Within 0.3 eV of their bottom, the conduction bands have minima at Γ (one valley) and at a point near k = (0.13, 0.51, 0) (4 valleys, 0.08 eV higher). Here k is in the reciprocal axes of the conventional cell. Valleys with a barrier of under 15 meV between them count as one.", "The highest power factor is sought among the dopings of 10¹⁷ to 10²¹ per cm³ that give the coefficient the carriers' own sign, and leave the Fermi level within 0.5 eV of the gap. At 900 K it is still rising at one of those limits."]}, "run_times": {"this_property": ["VASP, r²SCAN single point, 2 runs (12 atoms): 44 s (32 k-points, light settings) and 2.4 min (128 k-points) on 4 vCPUs (AMD EPYC).", "VASP, r²SCAN single point with band energies (12 atoms, 75 k-points, bands at 91 k-points): 6.9 min on 4 vCPUs (AMD EPYC).", "VASP, r²SCAN+SOC single point with band energies, 3 runs (12 atoms, 75 k-points): from 7.8 min (bands at 39 k-points) to 29 min (bands at 175 k-points) on 16 vCPUs, summing to 48 min.", "BoltzTraP2, band interpolation and Boltzmann transport (12 atoms, 12 bands, 210 irreducible k-points): 7 s on 4 vCPUs (AMD EPYC).", "BoltzTraP2, band interpolation and search for valleys (12 atoms, 12 bands, 210 irreducible k-points): 3 s on 4 vCPUs (AMD EPYC).", "Together these used 13 vCPU-hours."]}}